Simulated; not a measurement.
{"formula": "CaB5O8(OH)·H2O", "space_group": "P2_1/c", "property": "point defect", "of": {"defect": "Si on B's site", "site": ["B", "4e", 0.3239, 0.0491, 0.6478]}, "method": {"name": "r²SCAN+rVV10 supercell at one k-point, searched from several starting structures in PBEsol, corrected for its size, and set against HSE06's band edges", "program": "VASP 6.6.1, with our DFT code for the band edges and the permittivity, and pydefect 0.10.1 for the correction"}, "notes": ["The remaining notes are on the crystal's structure and ground state.", "The gap in r²SCAN+rVV10 is typically 20 to 30% too narrow, by our tests."], "caution": "Some of these results are doubtful; see the notes after them.", "structure": {"cell": {"a": 6.511, "b": 19.355, "c": 6.513, "beta": 119.4}, "sites": [["Ca", "4e", 0.1813, 0.1933, 0.0414], ["H", "4e", 0.1213, 0.0391, -0.0542], ["H", "4e", 0.1764, 0.5426, 0.093], ["H", "4e", 0.374, 0.0519, 0.1571], ["B", "4e", 0.0872, 0.155, 0.551], ["B", "4e", 0.2222, 0.6841, 0.3487], ["B", "4e", 0.3229, 0.6716, 0.0417], ["B", "4e", 0.3239, 0.0491, 0.6478], ["B", "4e", 0.4866, 0.6599, 0.7685], ["O", "4e", 0.0099, 0.1912, 0.3204], ["O", "4e", 0.0921, 0.6659, 0.8764], ["O", "4e", 0.1082, 0.0813, 0.5249], ["O", "4e", 0.2149, 0.0718, 0.0677], ["O", "4e", 0.2724, 0.6905, 0.5745], ["O", "4e", 0.3, 0.1884, 0.7257], ["O", "4e", 0.3337, 0.5217, 0.1632], ["O", "4e", 0.3902, 0.6721, 0.282], ["O", "4e", 0.4733, 0.5855, 0.7393], ["O", "4e", 0.5023, 0.6781, 0.9968]], "relaxed_in": "r²SCAN+rVV10", "starting_structure": "a measured one from the Crystallography Open Database"}, "values": {"host_band_gap_eV": 7.33, "stable_charges": [1, -1], "transition_levels": [{"charges": "+1/-1", "above_valence_band_eV": 4.64, "below_conduction_band_eV": 2.68}], "formation_energy_with_fermi_level_at_valence_band_top_eV": {"+1": -1.79, "-1": 7.5}, "formation_energy_with_fermi_level_in_mid_gap_eV": 1.87, "growth_for_these_energies": {"favours_the_defect": "most", "chemical_potentials_from_elements_at_0_K_eV": {"Si": -5.46, "B": -3.77}, "in_equilibrium_with": ["the phases into which the crystal would decompose, in its place", "H₂ gas at 1000 K and 1 bar", "solid CaB₄O₇ from the Materials Project", "solid CaB₃O₄(OH)₃ from the Materials Project", "solid Ca₂B₁₀O₁₆[B(OH)₃](OH)₂·H₂O", "solid SiO₂ from the Materials Project"]}}, "ground_state": {"method": "r²SCAN+rVV10", "program": "our DFT code", "energy_above_hull_meV_per_atom": 8, "magnetic_order": "none"}, "notes_on_the_results": {"notes": ["Charges from +1 to −1 were calculated, in a supercell of 228 atoms whose images lie 11.2 Å apart. There, at one mean-value k-point, away from Γ, VASP relaxed 13 defect structures with PBEsol, and then, with r²SCAN+rVV10, the best at each charge that the defect held. A relaxation stops, often at its first step in the second functional, once it is predicted to gain under 4 meV more in the first or 8 meV in the second, and that gain is counted. One that runs out of steps may have up to 50 meV left. The size correction (after Kumagai and Oba) uses a static permittivity of 6.0 to 8.0 by axis. Of three sites it is on the one that is lowest at a charge of +1, by 0.63 and 1.35 eV in PBEsol. Its other charges were started only there, and on another site its levels may differ. Of the five sites that B has, only three were calculated.", "Aligned by the mean electrostatic potential, HSE06's valence-band top lies 0.82 eV below r²SCAN+rVV10's, and its conduction-band bottom 0.46 eV above r²SCAN+rVV10's, whose gap is 6.04 eV with the supercell's settings. Unless it is said below, a deep level stays put while those edges move, so its depth changes by that edge's shift.", "The level (+1/−1) takes more than one electron at once (negative U), and there the charge 0 lies 1.05 eV higher.", "At a charge of +1, it has 4 O at 1.61 to 1.66 Å, where B had 3 O at 1.35 to 1.38 Å, and lies 0.7 Å off the site, and one H atom has moved 2.0 Å off its site. At a charge of −1, it has 1 H at 1.45 Å and 3 O at 1.62 to 1.65 Å, where B had 3 O at 1.35 to 1.38 Å, and lies 0.5 Å off the site, and one H atom has moved 1.7 Å off its site.", "These energies put the crystal 8 meV per atom above its competing phases of other formulas, which is within the functional's error, so it is taken as level with them, which narrows the chemical potentials' range or fixes them.", "With the Fermi level at the valence-band top, the formation energy is 3.90 eV at a charge of 0. By these runs that charge is never stable.", "H₂ and O₂ are taken as no richer than at 1000 K and 1 bar, and all else is at 0 K. With the Fermi level less than 1.79 eV above the valence-band top its energy is below zero, so it would form until it had pushed the Fermi level back.", "Only the nearest neighbours are listed, so longer bonds may be left out. HSE06 often makes so wide a gap too narrow, by a few tenths of an eV or, in the widest, by over 2 eV, so levels may lie further from one edge or both than is given, and one just inside the true gap may be missed. The edges' error also passes into the formation energies of charged states, and of those with a shallow or localised carrier."], "on_the_method": {"known_error": "Twenty donors' levels were 0.15 eV from measured ones on average, but the seven deeper than 0.1 eV were 0.4 off and the worst 1.4; formation energies were 0.5 eV off for Schottky and Frenkel pairs, nearly all in halides, and a like calculation of neutral oxygen vacancies was 0.8 eV off."}}, "run_times": {"this_property": ["Our DFT code, r²SCAN single point, 2 runs (76 atoms): 13 s (12 k-points) and 36 s (72 k-points) on 16 vCPUs (AMD EPYC).", "Our DFT code, r²SCAN single point with band energies, 4 runs (76 atoms): from 15 s (12 k-points, bands at 10 k-points) to 41 s (12 k-points, bands at 54 k-points) on 16 vCPUs (AMD EPYC), summing to 97 s.", "Our DFT code, HSE06 single point with band energies (76 atoms, 9 k-points, bands at 1 k-point): 2.4 min on 32 vCPUs (AMD EPYC).", "Our DFT code, r²SCAN DFPT Γ-point phonons, permittivity and Born charges with their ground state (76 atoms, 12 k-points, further k-points of its own for the field's response): 4.3 min on 16 vCPUs (AMD EPYC).", "pydefect, finite-size charge corrections, 12 runs: 2 to 4 s each on 4 vCPUs, summing to 34 s.", "Its runs, timed or not, include those on the perfect crystal, and any on an element, but not those behind its hull of competing phases."]}}